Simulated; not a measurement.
{"formula": "CaMgPtGa", "space_group": "Cmc2_1", "property": "relaxed structure and formation energy", "method": {"name": "r²SCAN", "program": "our DFT code", "known_error": "On alloys and other crystals with few anions or none in our tests, it missed measured formation enthalpies by 0.05 eV per atom and volumes by 1.5% on average. Its competing phases and elements may have used any of our builds. Put on one zero, their energies agreed within 0.13 meV per atom in nine of ten, but about one magnetic run in fifty ended in another state."}, "notes": ["A learned potential took the relaxation's first steps, and DFT finished it. No distortion of lower symmetry was looked for, except any that an order of spins or orbitals brings, so the crystal may be unstable against one.", "The values with spin–orbit coupling rest on a further run, with no atom moved. All the others leave it out. In our tests on six compounds, our DFT code and VASP differed by 0.01 eV per atom on average in the coupling's effect on the formation energy.", "The hull is built from a list of measured and predicted phases of these elements, in the same method. Most of those were relaxed by a learned potential and then loosely by DFT, which in a few left the potential's cell as it was.", "In our tests the cohesive energies of 22 transition metals missed by 0.4 eV per atom on average, and a compound carries its elements' errors in proportion.", "The states at the Fermi level are averaged over about 0.1 eV.", "The formation energy is relative to fcc Ca, hcp Mg, fcc Pt and α-Ga.", "Our list of phases has no other structure of this formula, so none was compared."], "structure": {"cell": {"a": 4.285, "b": 10.18, "c": 7.557}, "sites": [["Ca", "4a", 0, 0.0645, 0], ["Mg", "4a", 0, 0.3477, 0.1795], ["Pt", "4a", 0, 0.2182, 0.4844], ["Ga", "4a", 0, 0.3403, 0.7917]], "relaxed_in": "r²SCAN", "before_relaxation": {"source": "a calculated one from the Open Quantum Materials Database", "space_group": "Cmc2_1", "cell": {"a": 4.28, "b": 10.231, "c": 7.623}, "sites": [["Ca", "4a", 0, 0.0657, 0], ["Mg", "4a", 0, 0.3501, 0.1843], ["Pt", "4a", 0, 0.2185, 0.4885], ["Ga", "4a", 0, 0.3471, 0.7947]]}}, "values": {"formation_energy_eV_per_atom": -0.788, "energy_above_hull_meV_per_atom": 15, "cohesive_energy_eV_per_atom": 3.87, "band_gap_eV": 0.0, "states_at_fermi_level_per_eV_per_atom": 0.39, "unenhanced_sommerfeld_coefficient_mJ_per_K2_per_mol_of_atoms": 0.92, "density_g_per_cm3": 6.63, "volume_Å3_per_atom": 20.6, "magnetic_order": "none", "formation_energy_with_spin_orbit_eV_per_atom": -0.773, "band_gap_with_spin_orbit_eV": 0.0, "states_at_fermi_level_with_spin_orbit_per_eV_per_atom": 0.39, "dimensions_of_bonding": 3, "is_polar": true, "nearest_neighbours_Å": {"Pt–Ga": 2.63, "Mg–Pt": 2.65, "Ca–Pt": 2.88}, "neighbours": {"Ca": "3 Pt (1 at 2.88 and 2 at 3.08 Å), 5 Mg (1 at 3.19, 2 at 3.35 and 2 at 3.36 Å) and 5 Ga (3 at 3.22 and 2 at 3.50 Å)", "Mg": "3 Pt (1 at 2.65 and 2 at 2.69 Å), 4 Ga (1 at 2.93, 2 at 3.00 and 1 at 3.29 Å) and 5 Ca (1 at 3.19, 2 at 3.35 and 2 at 3.36 Å)", "Pt": "3 Ga (1 at 2.63 and 2 at 2.66 Å), 3 Mg (1 at 2.65 and 2 at 2.69 Å) and 3 Ca (1 at 2.88 and 2 at 3.08 Å)", "Ga": "3 Pt (1 at 2.63 and 2 at 2.66 Å), 4 Mg (1 at 2.93, 2 at 3.00 and 1 at 3.29 Å) and 5 Ca (3 at 3.22 and 2 at 3.50 Å)"}, "lowest_mixture_of_other_formulas": [{"formula": "Ca3Pt2Ga2", "space_group": "Pbcm", "share_of_atoms": 0.525, "formation_energy_eV_per_atom": -0.936, "structure_is_from": "the Materials Project"}, {"formula": "Mg3Pt", "space_group": "P6_3cm", "share_of_atoms": 0.2, "formation_energy_eV_per_atom": -0.62, "structure_is_from": "the Materials Project"}, {"formula": "Mg2PtGa", "space_group": "P6_3/mmc", "share_of_atoms": 0.2, "formation_energy_eV_per_atom": -0.709, "structure_is_from": "OQMD"}, {"formula": "CaGa2", "space_group": "P6_3/mmc", "share_of_atoms": 0.075, "formation_energy_eV_per_atom": -0.601, "structure_is_from": "the Materials Project"}], "energy_above_that_mixture_meV_per_atom": 15}, "notes_on_the_results": {"notes": ["No moments survive from a start with parallel spins."]}, "run_times": {"relaxation_and_ground_state": ["The learned potential PET-MAD, first guess at the structure, which DFT may not use (8 atoms): 11 s on 4 vCPUs (Intel Xeon).", "Our DFT code, r²SCAN single point, 4 runs (8 atoms): from 14 s (240 k-points, light settings) to 34 s (540 k-points) on 4 vCPUs (AMD EPYC), summing to 94 s.", "Our DFT code, r²SCAN relaxation, 2 runs (8 atoms, 5 steps): 13 s (240 k-points) and 19 s (540 k-points) on 16 vCPUs (AMD EPYC).", "Our DFT code, r²SCAN single point with band energies (8 atoms, 288 k-points, bands at 244 k-points): 16 s on 16 vCPUs (AMD EPYC).", "Our DFT code, r²SCAN single point with density of states (8 atoms, 108 k-points, 864-point k-mesh for the density of states): 33 s on 4 vCPUs (AMD EPYC).", "Our DFT code, r²SCAN+SOC single point with density of states (8 atoms, 108 k-points, 864-point k-mesh for the density of states): 48 s on 16 vCPUs (AMD EPYC).", "Together these used 35 vCPU-minutes."]}}